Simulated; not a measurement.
{"formula": "Y6Pd5Ga", "space_group": "Cmmm", "property": "relaxed structure and formation energy", "method": {"name": "r²SCAN", "program": "dft", "known_error": "On alloys and other crystals with few anions or none in our tests, it missed measured formation enthalpies by 0.05 eV per atom and volumes by 1.5% on average. Its competing phases and elements may have used any of our builds. Put on one zero, their energies agreed within 0.13 meV per atom in nine of ten, but about one magnetic run in fifty ended in another state."}, "notes": ["A learned potential took the relaxation's first steps, and DFT finished it. No distortion of lower symmetry was looked for, except any that an order of spins or orbitals brings, so the crystal may be unstable against one.", "The hull is built from a list of measured and predicted phases of these elements, in the same method. Most of those were relaxed by a learned potential and then loosely by DFT, which in a few left the potential's cell as it was.", "In our tests the cohesive energies of 22 transition metals missed by 0.4 eV per atom on average, and a compound carries its elements' errors in proportion.", "The states at the Fermi level are averaged over about 0.1 eV.", "A label such as Y1 counts that element's sites, in the structure's order.", "The formation energy is relative to hcp Y (ferromagnetic in r²SCAN, unlike the real metal; the moments lower that metal by about 40 meV per Y atom), fcc Pd (ferromagnetic in r²SCAN, unlike the real metal; the moments lower that metal by about 10 meV per Pd atom) and α-Ga.", "Our list of phases has no other structure of this formula, so none was compared."], "values": {"formation_energy_eV_per_atom": -0.84, "energy_above_hull_meV_per_atom": 55, "cohesive_energy_eV_per_atom": 4.85, "band_gap_eV": 0.0, "states_at_fermi_level_per_eV_per_atom": 0.64, "unenhanced_sommerfeld_coefficient_mJ_per_K2_per_mol_of_atoms": 1.52, "density_g_per_cm3": 7.24, "volume_Å3_per_atom": 21.7, "magnetic_order": "none", "dimensions_of_bonding": 3, "is_polar": false, "nearest_neighbours_Å": {"Y–Pd": 2.95, "Y–Ga": 3.06}, "neighbours": {"Y1": "6 Pd (2 at 2.95, 2 at 3.02 and 2 at 3.05 Å), 2 Ga at 3.06 Å and 6 Y (1 at 3.42, 4 at 3.54 and 1 at 3.57 Å)", "Y2": "7 Pd at 3.00 to 3.14 Å, 1 Ga at 3.07 Å and 6 Y (2 at 3.48, 2 at 3.50 and 2 at 3.54 Å)", "Pd1": "8 Y (4 at 3.02 and 4 at 3.07 Å), 2 Ga at 3.50 Å and 4 Pd at 3.54 Å", "Pd2": "8 Y (2 at 3.00, 4 at 3.04 and 2 at 3.05 Å) and 6 Pd (2 at 3.48, 2 at 3.50 and 2 at 3.54 Å)", "Pd3": "8 Y (2 at 2.95, 4 at 3.05 and 2 at 3.14 Å), 2 Ga at 3.42 Å and 2 Pd at 3.50 Å", "Ga": "8 Y (4 at 3.06 and 4 at 3.07 Å) and 6 Pd (4 at 3.42 and 2 at 3.50 Å)"}, "lowest_mixture_of_other_formulas": [{"formula": "YPd", "space_group": "Cmcm", "share_of_atoms": 0.833, "formation_energy_eV_per_atom": -0.921, "structure_is_from": "the Materials Project"}, {"formula": "YGa", "space_group": "Cmcm", "share_of_atoms": 0.167, "formation_energy_eV_per_atom": -0.764, "structure_is_from": "the Materials Project"}], "energy_above_that_mixture_meV_per_atom": 55}, "structure": {"cell": {"a": 4.98, "b": 14.958, "c": 6.991}, "sites": [["Y", "4k", 0, 0, 0.2443], ["Y", "8n", 0, 0.3315, 0.25], ["Pd", "2b", 0.5, 0, 0], ["Pd", "4i", 0, 0.1685, 0], ["Pd", "4j", 0, 0.1572, 0.5], ["Ga", "2c", 0.5, 0, 0.5]], "relaxed_in": "r²SCAN", "before_relaxation": {"source": "a calculated one from the Alexandria database", "space_group": "Cmmm", "cell": {"a": 5.017, "b": 15.071, "c": 6.993}, "sites": [["Y", "4k", 0, 0, 0.2451], ["Y", "8n", 0, 0.3316, 0.2496], ["Pd", "2b", 0.5, 0, 0], ["Pd", "4i", 0, 0.1676, 0], ["Pd", "4j", 0, 0.1596, 0.5], ["Ga", "2c", 0.5, 0, 0.5]]}}, "notes_on_the_results": {"notes": ["No lower state came from starting with parallel spins."]}, "run_times": {"relaxation_and_ground_state": ["The learned potential PET-MAD, first guess at the structure, which DFT may not use (12 atoms): 14 s on 4 vCPUs (AMD EPYC).", "r²SCAN single point, 4 runs (12 atoms): from 17 s (144 k-points, light settings) to 46 s (48 k-points, spin-polarised) on 4 vCPUs (Intel Xeon), summing to 2.5 min.", "r²SCAN single point (12 atoms, 360 k-points): 10 s on 16 vCPUs (AMD EPYC).", "r²SCAN relaxation (12 atoms, 144 k-points, 5 steps): 27 s on 16 vCPUs (Intel Xeon).", "r²SCAN single point with band energies (12 atoms, 162 k-points, bands at 190 k-points): 12 s on 16 vCPUs (AMD EPYC).", "Together these used 24 vCPU-minutes."]}}